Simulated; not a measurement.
{"material": "amorphous B₆₂Si₂₂Zn₁₆ oxide", "family": "silicate glasses and oxynitrides", "design": {"base": "B", "second": "Zn", "second_percent": 16, "third": "Si", "third_percent": 22, "fourth": null, "fourth_percent": 0, "nitrogen": 0}, "nominal_atomic_percent": {"B": 24.51, "O": 60.47, "Si": 8.7, "Zn": 6.32}, "method": "One cell of this glass, which learned potentials quenched from the melt and DFT then relaxed. One cell's values scatter about the glass's. Springs kept the hot anions from pairing. So fast a quench leaves more disorder than a real glass has, and the composition may really crystallise or unmix. VASP then calculated the cells in r²SCAN+rVV10 at one k-point, without spin. A cell counts as relaxed if no force is over 0.15 eV/Å. A learned potential proposes how the ions follow a strain or a field, and directions in which it slides are pinned. That can leave one cell's modulus a fifth too high. The moduli are Voigt's averages, an upper bound. Neighbours are counted within 1.32 times the cation's usual distance to its three nearest anions, and their means are over the cations. The mean bond length averages each kind of bond's median. The formation energy is from the elements' crystals and molecules, whose runs had their own cutoff and k-meshes, with no correction. The electrons' responses are plain r²SCAN's. The spectrum is of independent electrons on a finer mesh, with the empty bands raised by HSE06's shift. Tauc's line is fitted where α is 30,000 to 200,000 per cm, and no gap is given where it ends well below the cells' lowest transitions. The index is at 633 nm, from ε∞ in a finite field, with that spectrum's dispersion.", "check_against_measurements": {"summary": "Against measurements on dense films and bulk glasses of oxides and oxynitrides, this method's mean error, and its root-mean-square error in a change, were: density 1% low and 5% (45 cases); Young's modulus 18% low and 21% (29 cases); index 1% high and 3% (34 cases); dielectric constant κ 3% low and 37% (76 cases); Tauc gap 13% low and 23% (31 cases, and 1 with no value). Over amorphous materials of all sorts, they were 1% high and 2% for 50 bond lengths, and 1% high and 13% for 53 coordination numbers. No formation energy or thermal conductivity was compared.", "properties": {"density": {"bar": "met", "least_change_taken_as_resolved": "12%"}, "Young's modulus": {"bar": "missed, with an error in a change of 21% (23% among films), against a bar of 11% and 64% for predicting no change", "least_change_taken_as_resolved": "26%"}, "refractive index": {"bar": "missed, with an error in a change of 4.1% among films, against a bar of 3.5% and 19% for predicting no change", "least_change_taken_as_resolved": "7%"}, "dielectric constant κ": {"bar": "missed, with an error in a change of 37% (45% among films), against a bar of 15% and 90% for predicting no change", "least_change_taken_as_resolved": "57%"}, "Tauc gap": {"bar": "missed, with an error in a change of 23%, against a bar of 9% and 39% for predicting no change", "least_change_taken_as_resolved": "26%"}, "mean bond length": {"bar": "missed, with an error in a change of 2.7% among films, against a bar of 2% and 22% for predicting no change", "least_change_taken_as_resolved": "4%"}, "mean coordination number": {"bar": "missed, with an error in a change of 13% (15% among films), against a bar of 10% and 69% for predicting no change", "least_change_taken_as_resolved": "17%"}}}, "atoms_in_the_cell": {"B": 24, "O": 60, "Si": 9, "Zn": 6}, "density_g_per_cm3": 2.183, "youngs_modulus_gpa": 41.542, "mean_coordination": 3.462, "mean_bond_length_angstrom": 1.546, "formation_energy_ev_per_atom": -2.513, "static_dielectric_constant": 4.244, "refractive_index": 1.472, "tauc_gap_ev": 6.131, "bulk_modulus_gpa": 26.96, "shear_modulus_gpa": 16.708, "electronic_dielectric_constant": 2.142, "hse06_gap_between_levels_at_gamma_ev": 6.019, "failures": [], "structure_from_the_learned_potential": {"cubic_cell_side_angstrom": 11.248, "positions_angstrom": {"B": [[9.578, 2.65, 1.175], [3.327, 0.437, 4.178], [10.661, 7.747, 0.038], [5.122, 5.998, 9.252], [5.298, 2.151, 3.603], [7.419, 6.6, 5.321], [1.067, 11.046, 4.939], [2.06, 5.489, 1.191], [9.374, 0.649, 9.517], [4.496, 5.923, 1.446], [8.444, 2.833, 10.172], [9.076, 6.024, 7.043], [2.813, 5.829, 8.432], [8.429, 9.952, 8.212], [0.486, 3.681, 1.815], [7.921, 5.357, 3.286], [4.467, 1.121, 7.809], [1.167, 6.419, 10.145], [9.89, 10.544, 4.794], [2.594, 0.446, 6.593], [0.226, 6.062, 6.597], [6.074, 4.161, 2.357], [5.305, 7.881, 6.337], [2.377, 4.875, 6.131]], "O": [[1.906, 0.42, 3.94], [5.3, 0.278, 8.394], [9.216, 11.043, 8.483], [3.802, 6.236, 9.302], [3.902, 1.7, 3.788], [9.215, 5.685, 3.003], [6.14, 10.386, 5.091], [4.433, 7.944, 5.348], [0.103, 7.254, 10.216], [8.996, 1.952, 9.295], [2.979, 4.248, 5.142], [10.678, 3.446, 0.97], [5.033, 9.234, 10.629], [10.047, 9.276, 5.255], [1.33, 9.481, 4.858], [5.942, 2.656, 4.76], [3.071, 0.912, 7.764], [3.123, 5.375, 7.202], [1.017, 4.935, 1.863], [5.271, 3.101, 2.535], [0.475, 7.369, 6.209], [5.64, 4.991, 8.514], [7.292, 1.162, 6.41], [0.993, 5.036, 6.202], [4.028, 10.531, 3.491], [11.106, 7.495, 3.659], [4.943, 2.259, 7.186], [1.528, 6.006, 8.88], [5.669, 5.271, 1.658], [4.539, 7.155, 0.889], [8.711, 6.389, 5.782], [9.537, 1.84, 2.269], [6.377, 9.514, 2.652], [8.61, 11.057, 4.594], [10.516, 6.982, 1.155], [6.132, 0.858, 3.091], [8.75, 8.251, 2.702], [6.008, 6.804, 9.954], [11.105, 10.667, 1.67], [7.108, 6.161, 4.082], [7.933, 9.871, 6.903], [3.292, 5.35, 1.785], [1.924, 6.055, 11.221], [8.533, 2.712, 0.285], [7.169, 3.665, 6.917], [10.351, 5.793, 7.354], [6.56, 7.202, 6.186], [5.234, 8.341, 7.628], [7.086, 8.067, 0.656], [1.292, 0.232, 6.286], [1.063, 2.713, 2.584], [7.678, 3.837, 9.656], [10.094, 8.969, 11.173], [8.101, 8.993, 9.064], [8.089, 5.852, 8.028], [3.537, 0.065, 5.618], [7.387, 4.207, 2.794], [8.415, 10.429, 1.339], [10.946, 0.096, 4.517], [9.892, 0.325, 10.733]], "Si": [[5.642, 10.597, 3.562], [7.468, 10.944, 5.821], [9.907, 7.108, 2.64], [9.967, 10.42, 0.615], [0.127, 8.364, 4.999], [5.627, 7.892, 11.179], [6.283, 2.429, 6.304], [7.656, 9.026, 1.801], [7.161, 4.502, 8.289]], "Zn": [[7.039, 7.691, 8.281], [2.553, 3.196, 3.713], [8.014, 0.891, 2.68], [0.248, 0.955, 2.647], [3.257, 9.286, 5.055], [5.013, 9.803, 8.889]]}}, "structure_relaxed_by_dft": {"cubic_cell_side_angstrom": 11.235, "positions_angstrom": {"B": [[9.541, 2.667, 1.201], [3.317, 0.433, 4.177], [10.642, 7.75, 0.033], [5.115, 6.007, 9.23], [5.296, 2.143, 3.586], [7.422, 6.59, 5.308], [1.053, 11.038, 4.948], [2.056, 5.485, 1.19], [9.352, 0.662, 9.53], [4.504, 5.92, 1.431], [8.402, 2.845, 10.179], [9.078, 6.0, 7.032], [2.813, 5.84, 8.405], [8.418, 9.952, 8.223], [0.471, 3.69, 1.834], [7.921, 5.332, 3.276], [4.488, 1.125, 7.789], [1.156, 6.409, 10.116], [9.867, 10.521, 4.786], [2.596, 0.443, 6.601], [0.241, 6.049, 6.595], [6.075, 4.141, 2.328], [5.291, 7.864, 6.318], [2.405, 4.883, 6.098]], "O": [[1.894, 0.428, 3.949], [5.331, 0.275, 8.352], [9.22, 11.031, 8.496], [3.793, 6.236, 9.294], [3.902, 1.69, 3.785], [9.214, 5.666, 2.993], [6.119, 10.359, 5.095], [4.42, 7.915, 5.325], [0.103, 7.264, 10.196], [8.951, 1.958, 9.301], [3.013, 4.252, 5.109], [10.638, 3.475, 1.002], [5.048, 9.241, 10.611], [10.029, 9.255, 5.253], [1.325, 9.469, 4.859], [5.952, 2.661, 4.732], [3.086, 0.92, 7.763], [3.141, 5.398, 7.174], [1.022, 4.939, 1.891], [5.268, 3.081, 2.506], [0.47, 7.367, 6.228], [5.635, 5.015, 8.472], [7.291, 1.165, 6.381], [1.021, 5.046, 6.165], [4.01, 10.501, 3.485], [11.097, 7.47, 3.673], [4.954, 2.27, 7.162], [1.523, 6.01, 8.843], [5.676, 5.258, 1.629], [4.551, 7.163, 0.89], [8.714, 6.377, 5.773], [9.508, 1.844, 2.287], [6.36, 9.468, 2.667], [8.58, 11.017, 4.568], [10.516, 6.99, 1.158], [6.128, 0.837, 3.093], [8.743, 8.231, 2.718], [6.007, 6.805, 9.936], [11.066, 10.647, 1.706], [7.103, 6.127, 4.078], [7.935, 9.87, 6.904], [3.295, 5.362, 1.774], [1.894, 6.008, 11.19], [8.503, 2.738, 0.303], [7.18, 3.672, 6.896], [10.351, 5.755, 7.343], [6.571, 7.215, 6.167], [5.208, 8.315, 7.612], [7.098, 8.052, 0.654], [1.291, 0.233, 6.294], [1.058, 2.708, 2.584], [7.63, 3.841, 9.651], [10.066, 8.971, 11.161], [8.055, 9.001, 9.075], [8.092, 5.846, 8.021], [3.536, 0.052, 5.62], [7.386, 4.185, 2.775], [8.391, 10.414, 1.363], [10.919, 0.098, 4.527], [9.855, 0.344, 10.756]], "Si": [[5.626, 10.567, 3.561], [7.449, 10.924, 5.815], [9.906, 7.091, 2.644], [9.94, 10.412, 0.634], [0.128, 8.347, 5.008], [5.638, 7.896, 11.161], [6.292, 2.442, 6.276], [7.646, 9.001, 1.817], [7.15, 4.505, 8.272]], "Zn": [[7.035, 7.678, 8.256], [2.547, 3.178, 3.712], [8.011, 0.848, 2.698], [0.24, 0.96, 2.657], [3.251, 9.263, 5.018], [5.033, 9.792, 8.862]]}}, "run_times": ["melt and quench on the learned potential PET-MAD-S 1.6 (with VASP's single points, to correct its pressure), 6 runs (96 to 99 atoms): 7,141 to 9,021 s each on 4 vCPUs (AMD EPYC).", "r²SCAN+rVV10 relaxation in VASP, 6 runs (96 to 99 atoms): 700 to 3,146 s each on 16 vCPUs (AMD EPYC, Intel Xeon).", "r²SCAN response to a field in VASP, 4 runs (96 to 99 atoms): 812 to 2,421 s each on 16 vCPUs (AMD EPYC, Intel Xeon).", "r²SCAN+rVV10 force constants in VASP, 4 runs (96 to 99 atoms): 935 to 1,697 s each on 16 vCPUs (AMD EPYC).", "r²SCAN+rVV10 elastic constants in VASP, 6 runs (96 to 99 atoms): 1,336 to 2,747 s each on 16 vCPUs (AMD EPYC, Intel Xeon).", "HSE06 levels in VASP, 4 runs (96 to 99 atoms): 161 to 265 s each on 16 vCPUs (AMD EPYC).", "r²SCAN optical spectrum in VASP, 4 runs (96 to 99 atoms): 390 to 1,225 s each on 16 vCPUs (AMD EPYC, Intel Xeon).", "r²SCAN response to a field in VASP (again, by damped steps, as the Born charges had missed their sum rule), 2 runs (96 to 99 atoms): 724 to 2,325 s each on 16 vCPUs (AMD EPYC, Intel Xeon)."]}